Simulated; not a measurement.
{"formula": "GeSb4Te7", "space_group": "P-3m1", "property": "Bader charges", "method": {"name": "r²SCAN+rVV10, with Bader's analysis of the density", "program": "our DFT code", "known_error": "In our tests on over 100 crystals, our DFT code's and VASP's mean charges of an element differed by 0.01 e in the median, and by about 0.3 e at most, in perchlorates, where our DFT code's match a calculation with all the electrons."}, "notes": ["Sites are numbered by element in the order of the structure's list, and are given only where an element's atoms differ by 0.05 e or more.", "A Bader charge is not an oxidation state: in a salt it's usually smaller, and in an alloy it also counts how the atoms share the space.", "Our own script averages the atoms' charges, and gives any maximum of the density on a bond between two like atoms of a non-metal or metalloid to those atoms.", "The values leave out spin–orbit coupling.", "The remaining notes are on the crystal's structure and ground state.", "Without spin–orbit coupling, a narrow gap in r²SCAN+rVV10 of a compound of Sb, Te, Hg or Tl can be too wide as well as too narrow.", "With spin–orbit coupling a gap in r²SCAN+rVV10 is usually too narrow, so it needn't be nearer the real one than the gap without."], "structure": {"cell": {"a": 4.269, "c": 24.073}, "sites": [["Ge", "1a", 0, 0, 0], ["Sb", "2d", "1/3", "2/3", 0.1527], ["Sb", "2d", "1/3", "2/3", 0.4176], ["Te", "1b", 0, 0, 0.5], ["Te", "2c", 0, 0, 0.2233], ["Te", "2d", "1/3", "2/3", 0.6532], ["Te", "2d", "1/3", "2/3", 0.9306]], "relaxed_in": "r²SCAN+rVV10", "starting_structure": "a calculated one from the Materials Project"}, "values": {"mean_charges_e": {"Ge": 0.44, "Sb": 0.59, "Te": -0.4}, "charges_of_unlike_sites_e": {"Te1": -0.5, "Te2": -0.34, "Te3": -0.35, "Te4": -0.47}, "mean_basin_volumes_Å3": {"Ge": 20.2, "Sb": 25.7, "Te": 36.7}}, "ground_state": {"method": "r²SCAN+rVV10", "program": "our DFT code", "energy_above_hull_meV_per_atom": 2, "magnetic_order": "none"}, "run_times": {"this_property": ["Our DFT code, r²SCAN+rVV10 single point with Bader charges (12 atoms, 144 k-points): 35 s on 4 vCPUs (AMD EPYC)."]}}